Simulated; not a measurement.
{"formula": "ScCrTeO6", "space_group": "P-31c", "property": "magnetocrystalline anisotropy and orbital moments", "method": {"name": "r²SCAN with spin–orbit coupling, in the projected form, by second variation", "program": "dft", "known_error": "On insulators with first-row d³ or high-spin d⁵ ions in our tests, it missed the measured anisotropy by up to 0.35 meV per magnetic atom. On eight of those in the DFT code, second variation missed by up to 0.13 meV, which was half of that crystal's measured value, and gave the wrong sign for one with a tiny anisotropy. r²SCAN has no unique form for spins that can tilt. On 60 random magnets with small cells, in the DFT code but with older PAW data and coarser k-meshes, the spin–orbit part in its multicollinear form, which we trust less, differed from the projected form's by a median of 21%, and had the other sign for 6. In the projected form, second variation came within 10% of self-consistent runs for 56 of the 58 of those that had both."}, "notes": ["These values belong to the calculated collinear order, which may well not be the real one, and another order would have others.", "Spin–orbit coupling is added to the collinear state by second variation. In r²SCAN the spin moments within atomic spheres are Cr ±2.38 μB. This calculation leaves out the U, so its moments and gap differ from the ground state's. Without spin–orbit coupling, and on a rough k-mesh, the gap is about 2.5 eV.", "The anisotropy is for 0 K, and includes the dipolar energy. We haven't tested the orbital moments against measurements.", "The remaining notes are on the crystal's structure and ground state.", "In our tests on oxides, the gap in r²SCAN with a U missed measured ones by 0.5 eV on average, and was about as often too wide as too narrow.", "r²SCAN+U can choose the wrong magnetic order, or give one to a crystal that really has none."], "values": {"anisotropy_constant_MJ_per_m3": 0.094, "anisotropy_energy_meV_per_magnetic_atom": 0.059, "easy_axis": "c", "hard_axis": "[120]", "direction_is_clear_of_the_known_error": false, "orbital_moments_μB": {"spins along c": {"Cr": -0.024}, "spins along a": {"Cr": -0.023}}}, "structure": {"cell": {"a": 5.056, "c": 9.101}, "sites": [["Sc", "2b", 0, 0, 0], ["Cr", "2c", "1/3", "2/3", 0.25], ["Te", "2d", "2/3", "1/3", 0.25], ["O", "12i", 0.0085, 0.3537, 0.6341]], "relaxed_in": "r²SCAN+U (U = 1 eV on Cr)", "starting_structure": "a calculated one from the Open Quantum Materials Database"}, "ground_state": {"method": "r²SCAN+U", "program": "dft", "energy_above_hull_meV_per_atom": 21, "magnetic_order": "antiferromagnetic"}, "notes_on_the_results": {"notes": ["In the calculated order, spins are opposed in 2/3 of the Cr–Cr pairs at 5.06 Å and in 1/3 at 5.41 Å. The real crystal's pattern can be another.", "The easiest direction comes out as c. Spins along a cost 0.059 meV per magnetic atom more, and along [120], the hardest, 0.081. The barrier between the first two is K = 0.094 MJ/m³. In our tests on insulators semilocal functionals have missed by as much as this K, so which direction is easiest is in some doubt. The order has less symmetry than the crystal, and this is for the domain whose spins are reversed by the shortest step along [110] and kept by that along a.", "In meV per magnetic atom, the energy along a less that along c is made of +0.063 from spin–orbit coupling in second variation and −0.003 from the dipolar fields between the atoms (without a sample's shape). Half the change in each element's spin–orbit energy is Sc −0.001, Cr +0.055, Te +0.007, O +0.002. That splits what two elements cause together equally between them, and would add up to the first part if second order were exact.", "Orbital moments are means over a site's atoms, projected on orthogonalised (Löwdin) atomic orbitals, in second variation, and positive where parallel to the atom's spin.", "The dipolar part is summed over the spin density of the run without spin–orbit coupling. It leaves out each atom's field on itself, taking an atom to be all the points that lie nearest to it. With touching spheres as the atoms, it would be +0.001 meV per magnetic atom, in place of −0.003.", "In its projected form, r²SCAN sees the spin density only along the direction that is being tested, so a tilt of the spins away from that direction has no exchange field.", "The finest k-mesh has 192 points, with a smearing of 0.05 eV. The directions are compared by their free energies at that smearing. The PAW data and the cutoff, of 594 eV, are the defaults of the DFT code."]}, "run_times": {"this_property": ["r²SCAN single point (36 atoms, 24 k-points, spin-polarised): 23 s on 8 vCPUs (Intel Xeon).", "NumPy and SciPy, dipolar sum over the spin density: 30 s on 8 vCPUs (Intel Xeon).", "r²SCAN single point with force-theorem magnetic anisotropy, continued from the converged state, 2 runs (36 atoms, 24 k-points, spin-polarised): 54 s and 3.2 min (192-point k-mesh for the non-self-consistent bands) on 8 vCPUs (Intel Xeon).", "Together these used 40 vCPU-minutes."]}}